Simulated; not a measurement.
{"formula": "Ti2InB2", "space_group": "Cmmm", "property": "relaxed structure and formation energy", "method": {"name": "r²SCAN", "program": "dft", "known_error": "On alloys and other crystals with few anions or none in our tests, it missed measured formation enthalpies by 0.05 eV per atom and volumes by 1.5% on average. Its competing phases and elements may have used any of our builds. Put on one zero, their energies agreed within 0.13 meV per atom in nine of ten, but about one magnetic run in fifty ended in another state."}, "notes": ["A learned potential took the relaxation's first steps, and DFT finished it. No distortion of lower symmetry was looked for, except any that an order of spins or orbitals brings, so the crystal may be unstable against one.", "The hull is built from a list of measured and predicted phases of these elements, in the same method. Most of those were relaxed by a learned potential and then loosely by DFT, which in a few left the potential's cell as it was.", "In our tests the cohesive energies of 22 transition metals missed by 0.4 eV per atom on average, and a compound carries its elements' errors in proportion.", "The states at the Fermi level are averaged over about 0.1 eV."], "structure": {"cell": {"a": 3.055, "b": 12.658, "c": 3.268}, "sites": [["Ti", "4i", 0, 0.1544, 0], ["In", "2c", 0.5, 0, 0.5], ["B", "4j", 0, 0.2809, 0.5]], "relaxed_in": "r²SCAN", "before_relaxation": {"source": "a calculated one from the Open Quantum Materials Database", "space_group": "Cmmm", "cell": {"a": 3.07, "b": 12.576, "c": 3.282}, "sites": [["Ti", "4i", 0, 0.1538, 0], ["In", "2c", 0.5, 0, 0.5], ["B", "4j", 0, 0.2814, 0.5]]}}, "values": {"formation_energy_eV_per_atom": -0.696, "energy_above_hull_meV_per_atom": 102, "cohesive_energy_eV_per_atom": 5.53, "band_gap_eV": 0.0, "states_at_fermi_level_per_eV_per_atom": 0.39, "unenhanced_sommerfeld_coefficient_mJ_per_K2_per_mol_of_atoms": 0.92, "density_g_per_cm3": 6.1, "volume_Å3_per_atom": 12.64, "magnetic_order": "none", "dimensions_of_bonding": 3, "is_polar": false, "nearest_neighbours_Å": {"B–B": 1.72, "Ti–B": 2.29, "In–B": 2.77}, "neighbours": {"Ti": "6 B (2 at 2.29 and 4 at 2.38 Å), 6 Ti (2 at 2.86, 2 at 3.05 and 2 at 3.27 Å) and 4 In at 2.97 Å", "In": "2 B at 2.77 Å, 8 Ti at 2.97 Å and 4 In (2 at 3.05 and 2 at 3.27 Å)", "B": "2 B at 1.72 Å (126° apart), 6 Ti (2 at 2.29 and 4 at 2.38 Å) and 1 In at 2.77 Å"}, "lowest_mixture_of_other_formulas": [{"formula": "TiB2", "space_group": "P6/mmm", "share_of_atoms": 0.6, "formation_energy_eV_per_atom": -1.115, "structure_is_from": "the Materials Project"}, {"formula": "TiIn", "space_group": "P4/mmm", "share_of_atoms": 0.4, "formation_energy_eV_per_atom": -0.263, "structure_is_from": "the Materials Project"}], "energy_above_that_mixture_meV_per_atom": 79}, "notes_on_the_results": {"notes": ["The formation energy is relative to ω-Ti (lower in r²SCAN than its usual form), tetragonal In and α-rhombohedral B.", "The crystal lies 102 meV per atom above another structure of this formula, one from our own calculations in space group P-6m2. That structure has a formation energy of −0.798 eV per atom and 12.9 Å³ per atom, and is listed with 5 atoms in its primitive cell. On its own mesh of k-points, that structure's gap is zero in r²SCAN.", "No lower state came from starting with parallel spins."]}, "run_times": {"relaxation_and_ground_state": ["The learned potential PET-MAD, first guess at the structure, which DFT may not use (5 atoms): 15 s on 4 vCPUs (AMD EPYC).", "r²SCAN single point, 5 runs (5 atoms): from 6 s (560 k-points, light settings) to 15 s (560 k-points, spin-polarised, light settings) on 4 vCPUs (Intel Xeon), summing to 56 s.", "r²SCAN relaxation (5 atoms, 576 k-points, 7 steps): 15 s on 4 vCPUs (Intel Xeon).", "r²SCAN single point with band energies (5 atoms, 720 k-points, bands at 550 k-points): 27 s on 4 vCPUs (Intel Xeon).", "Together these used 7.5 vCPU-minutes."]}}